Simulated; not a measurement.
{"formula": "Mo3Ga", "space_group": "Pm-3n", "property": "the formation energy and the cohesive energy", "method": {"name": "the RPA on formation and cohesion, starting from the crystal as relaxed in r²SCAN", "program": "VASP 6.6.1", "as_run": ["VASP calculated the energy by the RPA, with exact exchange, on r²SCAN's orbitals, for the structure that r²SCAN relaxed, and moved no atom."], "by_quantity": ["formation energy, cohesive energy: RPA"], "in_general": "Exact exchange plus correlation in the random-phase approximation (RPA), on r²SCAN's orbitals, for the relaxed crystal, its elements and most free atoms, without vibrations. It takes metals and magnets. In our tests it missed 41 measured formation enthalpies by 0.05 eV per atom on average, and r²SCAN by 0.07. Twelve light insulators' cohesive energies were 0.1 to 0.4 eV per atom below the measurements in Goldzak et al. (2022). VASP gives the exchange and correlation energies. In a second check, our DFT code repeats them for the crystal and most elements, but no free atom. Our own scripts combine and extrapolate runs with several cutoffs, k-meshes, boxes and frozen cores.", "caveats": ["The error is judged from the changes with the k-mesh and from tests against a second program. The cohesive energy's error also has an allowance for the free atoms, which is largest, and partly a guess, for an open d shell. Both errors leave out the RPA's own error.", "The RPA's orbitals, r²SCAN's and not PBEsol's, were chosen here partly because they matched measured energies and volumes slightly better, in tests that may have included this crystal."]}, "notes": ["VASP calculated the energy by the RPA, with exact exchange, on r²SCAN's orbitals, for the structure that r²SCAN relaxed, and moved no atom.", "The exact exchange has a correction for the frozen outer core of Ga, from separate runs with and without those shells in the valence.", "The error is judged from the changes with the k-mesh and from tests against a second program. The cohesive energy's error also has an allowance for the free atoms, which is largest, and partly a guess, for an open d shell. Both errors leave out the RPA's own error. Between two forms of one formula the elements cancel, which usually leaves an error of 0.01 to 0.025 eV per atom. The calculations went as far as 64 k-points for Mo₃Ga, with reduced cutoffs on the finest mesh."], "values": {"formation_energy_by_the_RPA_in_eV_per_atom": -0.19, "cohesive_energy_by_the_RPA_in_eV_per_atom": 5.63}, "structure": {"cell": {"a": 4.939}, "sites": [["Mo", "6c", 0.25, 0, 0.5], ["Ga", "2a", 0, 0, 0]], "relaxed_in": "r²SCAN", "starting_structure": "a measured one from the Crystallography Open Database"}, "notes_on_the_results": {"notes": ["Formation energy by the RPA: −0.19 ± 0.03 eV per atom, from bcc Mo (space group Im-3m) and α-Ga (space group Cmce), whose energies were found beforehand. Solid Mo and Ga are as r²SCAN+rVV10 relaxed them.", "r²SCAN itself gives a formation energy of −0.187 eV per atom.", "Cohesive energy by the RPA: 5.63 ± 0.09 eV per atom, from free atoms, without zero-point motion. For comparison, it gives 6.34 for bcc Mo and 2.72 for α-Ga, in eV per atom.", "r²SCAN itself gives a cohesive energy of 5.12 eV per atom."], "on_the_method": {"uncertainty_of_the_calculation": {"formation energy": "0.03 eV per atom", "cohesive energy": "0.09 eV per atom"}}}, "run_times": {"this_calculation": ["Choice of k-meshes: 1 s on 4 vCPUs (AMD EPYC).", "VASP, r²SCAN ground state (8 atoms, 12×12×12 k-mesh): 2.3 min on 16 vCPUs (AMD EPYC).", "VASP, RPA@r²SCAN total energy with its ground state (8 atoms, 2×2×2 k-mesh, 540 eV cutoff, all bands, 360 eV response cutoff): 26 min on 32 vCPUs (AMD EPYC).", "VASP, EXX@r²SCAN energy with its ground state, 2 runs (8 atoms, 2×2×2 k-mesh): 33 to 45 s each on 16 vCPUs (AMD EPYC).", "VASP, RPA@r²SCAN total energy at reduced cutoffs with its ground state (8 atoms, 2×2×2 k-mesh, 400 eV cutoff, bands to 220 eV, 150 eV response cutoff): 2.9 min on 16 vCPUs (AMD EPYC).", "VASP, RPA@r²SCAN total energy at reduced cutoffs with its ground state, 2 runs (8 atoms, 400 eV cutoff, bands to 220 eV, 150 eV response cutoff): 5.4 min (3×3×3 k-mesh) and 28 min (4×4×4 k-mesh) on 32 vCPUs (AMD EPYC).", "Together these used 34 vCPU-hours."]}}